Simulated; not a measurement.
{"material": "amorphous Ni₆₄Zr₁₉Ti₁₇", "nominal_atomic_percent": {"Ni": 64.0, "Ti": 17.0, "Zr": 19.0}, "how_its_cells_were_made": "The learned potential PET-MAD-S 1.6 cooled 6 melts of about 100 atoms (starting temperature 1800 to 2100 K) at 14 to 16 K/ps, with its pressure corrected to DFT's, to 45% of their starting temperature, and then to 300 K in a few ps. VASP, in r²SCAN at one k-point, without spin, then relaxed each glass's atoms and volume at 0 K. So fast a quench leaves more disorder than a real glass has, and the composition may really crystallise or unmix.", "cell": "Number 6 of 6. One cell's values scatter about the glass's.", "atoms_in_the_cell": {"Ni": 64, "Ti": 17, "Zr": 19}, "structure": {"method": "A learned potential's quench, relaxed in r²SCAN by VASP.", "cubic_cell_side_angstrom": 11.093, "positions_angstrom": {"Ni": [[5.14, 9.14, 1.5], [4.86, 4.12, 9.69], [3.93, 7.21, 0.53], [9.15, 8.98, 0.09], [3.23, 1.33, 7.12], [4.0, 5.74, 5.22], [3.98, 8.55, 5.39], [1.27, 7.47, 0.13], [0.26, 4.57, 9.01], [2.08, 2.51, 4.93], [0.75, 2.67, 10.3], [1.09, 0.68, 8.41], [7.43, 7.23, 4.39], [7.7, 6.5, 8.59], [9.19, 3.87, 10.05], [3.77, 1.75, 3.43], [4.47, 2.46, 1.02], [7.25, 11.01, 4.45], [2.33, 5.66, 1.72], [4.43, 8.71, 7.82], [10.64, 10.16, 7.08], [2.9, 7.92, 9.43], [7.05, 4.16, 8.49], [0.9, 9.54, 4.64], [5.28, 2.56, 7.94], [2.84, 0.56, 1.5], [3.9, 4.11, 3.25], [7.6, 9.54, 2.24], [6.83, 3.44, 6.25], [9.51, 0.27, 0.19], [5.26, 5.06, 7.22], [6.78, 8.76, 8.53], [10.17, 1.52, 6.92], [7.66, 5.66, 6.38], [10.81, 2.12, 3.53], [11.06, 7.5, 3.98], [0.31, 1.06, 1.49], [1.98, 7.44, 5.14], [9.11, 8.56, 8.67], [1.86, 8.01, 2.56], [10.85, 3.48, 5.36], [1.08, 0.65, 5.97], [4.74, 0.21, 11.0], [4.95, 9.01, 10.15], [6.29, 2.33, 3.98], [10.79, 4.32, 2.69], [3.2, 4.03, 7.81], [0.8, 5.3, 6.8], [3.42, 9.81, 3.27], [6.19, 1.16, 6.17], [6.87, 3.12, 1.75], [0.15, 4.73, 0.32], [8.1, 8.08, 6.59], [7.16, 5.11, 10.59], [8.91, 7.53, 2.19], [3.04, 10.43, 9.28], [10.08, 0.22, 4.87], [1.3, 0.31, 10.75], [8.62, 3.45, 3.28], [0.92, 6.91, 8.77], [6.24, 7.05, 2.41], [8.38, 10.72, 9.29], [7.84, 1.82, 7.97], [6.09, 9.72, 6.25]], "Ti": [[5.85, 9.06, 3.9], [4.21, 0.09, 5.26], [11.04, 6.55, 1.87], [9.85, 2.82, 0.94], [5.79, 7.26, 6.37], [8.51, 2.14, 5.27], [2.84, 9.45, 0.49], [2.93, 6.57, 7.25], [8.32, 5.26, 1.63], [1.57, 0.49, 3.61], [1.15, 2.88, 7.35], [7.03, 10.43, 0.04], [5.18, 6.58, 9.19], [8.25, 10.69, 6.91], [9.98, 1.46, 9.28], [4.34, 3.14, 5.62], [3.92, 7.03, 3.16]], "Zr": [[3.23, 1.97, 9.76], [2.5, 5.27, 10.17], [6.8, 2.32, 10.46], [0.26, 9.46, 9.63], [2.14, 9.63, 7.02], [9.45, 5.59, 4.58], [9.12, 9.11, 4.45], [1.65, 5.05, 4.33], [5.09, 4.98, 1.05], [9.79, 6.52, 10.13], [1.94, 3.05, 1.72], [5.54, 0.48, 2.32], [6.98, 7.62, 0.09], [5.53, 0.01, 8.43], [6.33, 4.92, 4.12], [8.69, 0.83, 2.56], [9.4, 4.11, 7.48], [10.7, 7.54, 6.76], [10.99, 9.64, 1.83]]}}, "density": {"method": "The volume that VASP's r²SCAN gave after the learned potential's quench.", "known_error": "Against 31 measured amorphous metals it was 3% high on average, and its root-mean-square error in a change was 9%.", "g_per_cm3": 7.67}, "resistivity": {"method": "Calculated by the Kubo–Greenwood formula, in r²SCAN without spin, by our plane-wave PAW DFT code, at 500 eV on a shifted 3×3×3 mesh. The formula's delta function is broadened to a half-width of 0.1 eV at 1/e of its height. The conductivity is averaged over the axes. The structure is VASP's relaxed one, with no thermal motion, so the temperature enters only by the Fermi function. Spin–orbit coupling, localisation beyond the cell, and a real sample's impurities, voids and surfaces are left out.", "known_error": "It narrowly missed our bar on 93 measured amorphous metals with under 40% of Mn, Fe and Co. It was about 10% low on average, and the root-mean-square error of the logarithm was 26% (32% among films), against 53% for one constant. By a split made afterwards, the 71 that are based on transition metals give 21% against 28%, with 83% of clearly different pairs in the right order, where our bar is 85%. All ten that measure over 300 µΩ cm came out at 0.4 to 0.7 of that. Only one of the 93 held nitrogen, and none was a boride or phosphide of an early transition metal.", "cautions": ["Some of these results are doubtful; see the notes after them."], "at_300_k_microohm_cm": 194.0, "at_other_broadenings_microohm_cm": {"0.05 eV": 207.0, "0.2 eV": 182.0, "0.4 eV": 171.0}, "notes_on_the_results": {"cautions": ["In this cell, the program found no broadening at which the conductivity is level at 300 K.", "Among the checked alloys that were calculated at 100 to 200 µΩ cm, one constant did as well as this method (22%), so a small difference from another such alloy may not be real."]}}, "density_of_states": {"method": "Our sums over the same levels, in r²SCAN without spin, by our plane-wave PAW DFT code, each broadened by exp(−x²/s²) with s = 0.15 eV, and counting both spins.", "known_error": "It wasn't checked against measurements. A measured Sommerfeld coefficient is larger than the bare one, by the electrons' coupling to vibrations and spins.", "at_the_fermi_level_per_ev_and_atom": 0.72}, "run_times": ["r²SCAN ground state and Kubo–Greenwood sums in our DFT code (100 atoms): 260 s on 16 vCPUs (AMD EPYC)."]}